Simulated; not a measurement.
{"formula": "SrMgFe(PO4)2", "space_group": "P-1", "property": "band gap and magnetic moments under pressure", "method": {"name": "r²SCAN+U (U = 2.5 eV on Fe), from cells of slightly less and more volume with the shape and atoms relaxed, at 0 K", "program": "dft", "known_error": "In our tests of r²SCAN on nine mostly stiff crystals without moments, the gap's dE/d ln V was on average 1.0 eV from the measured one and its dE/dP 7 meV per GPa, though a soft crystal's error per GPa can be many times that, and those tests say nothing of a magnet's slopes."}, "notes": ["The remaining notes are on the crystal's structure and ground state.", "In our tests on oxides, the gap in r²SCAN with a U missed measured ones by 0.5 eV on average, and was about as often too wide as too narrow.", "r²SCAN+U can choose the wrong magnetic order, or give one to a crystal that really has none."], "caution": "Some of these results are doubtful; see the notes after them.", "structure": {"cell": {"a": 5.528, "b": 6.667, "c": 9.347, "alpha": 109.94, "beta": 101.43, "gamma": 98.19}, "sites": [["Sr", "2i", 0.2441, 0.2013, 0.4461], ["Mg", "2i", 0.4978, 0.4084, 0.1498], ["Fe", "2i", 0.1318, 0.8448, 0.0557], ["P", "2i", 0.1123, 0.5774, 0.2671], ["P", "2i", 0.3414, 0.026, 0.8009], ["O", "2i", 0.117, 0.9493, 0.8606], ["O", "2i", 0.1251, 0.416, 0.1039], ["O", "2i", 0.1483, 0.4778, 0.7036], ["O", "2i", 0.1662, 0.8096, 0.2696], ["O", "2i", 0.2486, -0.0025, 0.63], ["O", "2i", 0.3321, 0.5469, 0.3818], ["O", "2i", 0.4577, 0.1138, 0.1825], ["O", "2i", 0.4794, 0.2683, 0.913]], "relaxed_in": "r²SCAN+U (U = 2.5 eV on Fe)", "starting_structure": "a calculated one from the Materials Project"}, "values": {"gap_slope_with_pressure_meV_per_GPa": -3.0, "gap_slope_with_log_volume_eV": 0.26, "least_direct_gap_slope_with_log_volume_eV": 0.25, "log_moment_slope_with_log_volume": 0.01, "hydrostatic_bulk_modulus_GPa": 86.5}, "ground_state": {"method": "r²SCAN+U", "program": "dft", "energy_above_hull_meV_per_atom": 8, "band_gap_eV": 3.33, "magnetic_order": "antiferromagnetic"}, "notes_on_the_results": {"notes": ["With 2% less and more volume (steps of 0.02 in ln V), and the shape and atoms relaxed, in the same magnetic order, the pressure changes by +1.83 and −1.63 GPa, which is a bulk modulus of 86.5 GPa. Each 1% of volume changes a by 0.30%, b by 0.39% and c by 0.40%, and the angles too.", "The r²SCAN+U gap changes by −7 meV when squeezed and by +3 meV when stretched, so dE/d ln V is 0.26 eV and dE/dP is −3.0 meV per GPa. The two sides differ, so that slope is rough.", "The gap stays direct, so the least direct gap has nearly the same slope.", "The integral of the spin density's size, which is 0.31 μB per atom, changes by −0.02% when squeezed and by +0.02% when stretched, so d ln m/d ln V is 0.01.", "A slope of under 1 eV in the volume is within the method's error, so even its sign is unsure."]}, "run_times": {"this_property": ["r²SCAN+U relaxation in a fixed cell, 11 runs (52 atoms, 60 k-points, spin-polarised): from 69 s (2 steps) to 2.9 min (6 steps) on 16 vCPUs (AMD EPYC), summing to 24 min.", "r²SCAN+U single point with band energies, 3 runs (52 atoms, 60 k-points, spin-polarised): from 63 s (bands at 64 k-points) to 2.0 min (bands at 65 k-points) on 16 vCPUs (AMD EPYC), summing to 4.8 min.", "Together these used 7.7 vCPU-hours."]}}